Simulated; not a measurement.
{"formula": "La4Au3Sb8", "space_group": "P-4m2", "property": "Bader charges", "method": {"name": "r²SCAN+rVV10, with Bader's analysis of the density", "program": "our DFT code", "known_error": "In our tests on over 100 crystals, our DFT code's and VASP's mean charges of an element differed by 0.01 e in the median, and by about 0.3 e at most, in perchlorates, where our DFT code's match a calculation with all the electrons."}, "notes": ["Sites are numbered by element in the order of the structure's list, and are given only where an element's atoms differ by 0.05 e or more.", "A Bader charge is not an oxidation state: in a salt it's usually smaller, and in an alloy it also counts how the atoms share the space.", "Our own script averages the atoms' charges, and gives any maximum of the density on a bond between two like atoms of a non-metal or metalloid to those atoms.", "Electrons between the atoms, as in an electride, count as an atom's unless the density has a maximum there.", "The values leave out spin–orbit coupling."], "values": {"mean_charges_e": {"La": 1.53, "Au": -0.7, "Sb": -0.5}, "charges_of_unlike_sites_e": {"Au1": -0.58, "Au2": -0.58, "Au3": -0.94, "Sb1": -0.56, "Sb2": -0.55, "Sb3": -0.54, "Sb4": -0.37}, "mean_basin_volumes_Å3": {"La": 22.6, "Au": 23.3, "Sb": 31.2}}, "structure": {"cell": {"a": 4.458, "c": 20.639}, "sites": [["La", "2g", 0, 0.5, 0.1293], ["La", "2g", 0, 0.5, 0.6179], ["Au", "1a", 0, 0, 0], ["Au", "1b", 0.5, 0.5, 0], ["Au", "1c", 0.5, 0.5, 0.5], ["Sb", "2e", 0, 0, 0.2548], ["Sb", "2f", 0.5, 0.5, 0.2559], ["Sb", "2g", 0, 0.5, 0.4266], ["Sb", "2g", 0, 0.5, 0.914]], "relaxed_in": "r²SCAN+rVV10", "starting_structure": "a calculated one from the Alexandria database"}, "ground_state": {"method": "r²SCAN+rVV10", "program": "our DFT code", "energy_above_hull_meV_per_atom": 26, "magnetic_order": "none"}, "run_times": {"this_property": ["Our DFT code, r²SCAN+rVV10 single point with Bader charges (15 atoms, 256 k-points): 42 s on 16 vCPUs (Intel Xeon)."]}}